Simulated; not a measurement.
{"formula": "Y2NiPdO6", "space_group": "C2/m", "property": "effective masses", "method": {"name": "r²SCAN+U without spin–orbit coupling or phonons, as the bare bands' conductivity masses, averaged over each edge's carriers at 300 K", "program": "The DFT code and BoltzTraP2 26.3.1"}, "notes": ["A carrier's mass is the harmonic mean over directions.", "The distance to the next band is the least at one k-point, among the states within 0.1 eV of the edge.", "The moments are held in their order, which a real crystal may have lost at 300 K. Another order, even of nearly the same energy, can halve or double a heavy mass.", "These masses can depend strongly on the U, and with the same U two codes differed by a quarter in one of our tests. Real carriers in such a crystal may hop as small polarons, which are left out.", "The remaining notes are on the crystal's structure and ground state.", "In our tests on oxides of divalent Mn or Ni, the gap in r²SCAN with a U was mostly too narrow, by up to 1.8 eV.", "r²SCAN+U can choose the wrong magnetic order, or give one to a crystal that really has none."], "caution": "Some of these results are doubtful; see the notes after them.", "structure": {"cell": {"a": 9.554, "b": 5.359, "c": 5.436, "beta": 124.51}, "sites": [["Y", "4i", 0.2508, 0, 0.7756], ["Ni", "2a", 0, 0, 0], ["Pd", "2d", 0, 0.5, 0.5], ["O", "4i", 0.255, 0, 0.3714], ["O", "8j", 0.0709, 0.2503, 0.8202]], "relaxed_in": "r²SCAN+U (U = 2.4 eV on Ni)", "starting_structure": "a calculated one from the Alexandria database"}, "values": {"electron_mass_mₑ": 4.3, "electron_masses_by_direction_mₑ": {"at 9° from the normal to the bc plane": 2.2, "along b": 7.7, "at 9° from c": 8.0}, "electron_density_of_states_mass_mₑ": 8.9, "effective_density_of_conduction_states_at_300_K_per_cm3": 6.6e+20, "distance_to_the_next_conduction_band_of_its_spin_eV": 0.08, "hole_mass_mₑ": 2.4, "hole_masses_by_direction_mₑ": {"along b": 1.7, "at 14° from the normal to the ab plane": 2.4, "at 14° from a": 4.3}, "hole_density_of_states_mass_mₑ": 2.4, "effective_density_of_valence_states_at_300_K_per_cm3": 9.1e+19, "distance_to_the_next_valence_band_of_its_spin_eV": 0.22}, "ground_state": {"method": "r²SCAN+U", "program": "dft", "energy_above_hull_meV_per_atom": 74, "magnetic_order": "antiferromagnetic"}, "notes_on_the_results": {"notes": ["The magnetic cell is twice as large as the crystal's primitive cell. That folds the bands, so the next band can be the same one, brought from another wavevector.", "The remaining notes are on the crystal's structure and ground state.", "Another structure of this formula, one from Alexandria in space group P2_1/c, lies 70 meV per atom below the crystal."], "on_the_method": {"known_error": "We have no test on magnets or on bands as narrow as its electrons', whose masses depend strongly on the functional and the U, and whose real carriers often hop as small polarons."}}, "run_times": {"this_property": ["r²SCAN+U single point with band energies, 6 runs (20 atoms, 192 k-points, spin-polarised): from 26 s (bands at 69 k-points) to 64 s (bands at 320 k-points) on 16 vCPUs (AMD EPYC), summing to 4.4 min.", "BoltzTraP2, band interpolation and Boltzmann transport (20 atoms, 14 bands, 593 irreducible k-points): 10 s on 4 vCPUs (AMD EPYC).", "Together these used 71 vCPU-minutes."]}}